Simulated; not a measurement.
{"series": "The ions of ScCl₃₋ₙ(SH)ₙ, in the gas", "what_changes": "the number of Cl ligands that SH replaces, n", "about": "These values are gathered from the members' own records, and the series may have further members that aren't given here. A pair of members is compared in the methods that have both. The methods disagree on it if two put it in opposite orders, each by more than any stated margin, and it's otherwise too close to tell if one is within that margin. Signs are counted likewise. A percentage is null where the mean size is within the margin. Agreement between methods doesn't show that they're right.", "quantities": [{"quantity": "the vertical ionisation energy, in eV", "methods_and_checks": ["Single points in PySCF, in a triple-zeta basis with diffuse functions (quadruple zeta for CCSD(T)), on ωB97X-D3(BJ) structures, with a shared spin–orbit shift and, unless the value is vertical, zero-point energy. A member may never have been made. The check that follows covers only the members that are marked as within it. On 24 measured vertical ionisation energies of transition metals' compounds (d⁰ and d¹⁰ halides and oxides, metallocenes and two carbonyls), ωB97M-V is off by a mean of 0.22 eV (2.3%), which passes the limit of 5% that was set beforehand, as do its trends."], "members": [{"member": "ScCl3", "ωB97M-V": 11.67, "PBE0-D3(BJ)": 11.17, "r²SCAN-D4": 10.9, "B2GP-PLYP-D3(BJ)": 11.5, "CCSD(T)": 11.76}, {"member": "ScCl2(SH)", "ωB97M-V": 10.26, "PBE0-D3(BJ)": 10.19, "r²SCAN-D4": 10.17, "B2GP-PLYP-D3(BJ)": 10.21, "CCSD(T)": 10.3}, {"member": "Sc(SH)3", "ωB97M-V": 10.03, "PBE0-D3(BJ)": 9.53, "r²SCAN-D4": 9.28, "B2GP-PLYP-D3(BJ)": 9.96, "CCSD(T)": 10.1}], "agreement": {"margin": 0.05, "all methods": {"on_each_member's_sign": {"agree": 3, "disagree": 0}, "on_each_pair's_order": {"agree": 3, "disagree": 0}}, "PBE0-D3(BJ) against ωB97M-V": {"on_each_member's_sign": {"agree": 3, "disagree": 0}, "on_each_pair's_order": {"agree": 3, "disagree": 0}, "mean_difference": -0.357, "mean_absolute_difference_as_percent_of_the_mean_size": 3.3, "mean_absolute_difference_in_changes_between_members_as_percent_of_their_mean_size": 26.2}, "r²SCAN-D4 against ωB97M-V": {"on_each_member's_sign": {"agree": 3, "disagree": 0}, "on_each_pair's_order": {"agree": 3, "disagree": 0}, "mean_difference": -0.537, "mean_absolute_difference_as_percent_of_the_mean_size": 5.0, "mean_absolute_difference_in_changes_between_members_as_percent_of_their_mean_size": 41.5}, "B2GP-PLYP-D3(BJ) against ωB97M-V": {"on_each_member's_sign": {"agree": 3, "disagree": 0}, "on_each_pair's_order": {"agree": 3, "disagree": 0}, "mean_difference": -0.0967, "mean_absolute_difference_as_percent_of_the_mean_size": 0.9, "mean_absolute_difference_in_changes_between_members_as_percent_of_their_mean_size": 7.3}, "CCSD(T) against ωB97M-V": {"on_each_member's_sign": {"agree": 3, "disagree": 0}, "on_each_pair's_order": {"agree": 3, "disagree": 0}, "mean_difference": 0.0667, "mean_absolute_difference_as_percent_of_the_mean_size": 0.6, "mean_absolute_difference_in_changes_between_members_as_percent_of_their_mean_size": 3.0}}}, {"quantity": "the adiabatic ionisation energy, in eV", "methods_and_checks": ["Single points in PySCF, in a triple-zeta basis with diffuse functions (quadruple zeta for CCSD(T)), on ωB97X-D3(BJ) structures, with a shared spin–orbit shift and, unless the value is vertical, zero-point energy. A member may never have been made. Each ion has the lowest form that any start reached. Other isomers weren't searched for, and may lie lower. The check that follows covers only the members that are marked as within it. On 23 measured adiabatic ionisation energies of transition metals' compounds (small oxides, carbonyls, Cp compounds and three monofluorides), ωB97M-V is off by a mean of 0.22 eV (2.9%), which passes the limit of 5% that was set beforehand, as do its trends."], "members": [{"member": "ScCl3", "ωB97M-V": 10.93, "PBE0-D3(BJ)": 10.73, "r²SCAN-D4": 10.65, "B2GP-PLYP-D3(BJ)": 10.95, "CCSD(T)": 11.06}, {"member": "ScCl2(SH)", "ωB97M-V": 9.62, "PBE0-D3(BJ)": 9.52, "r²SCAN-D4": 9.47, "B2GP-PLYP-D3(BJ)": 9.59, "CCSD(T)": 9.69}, {"member": "Sc(SH)3", "ωB97M-V": 9.06, "PBE0-D3(BJ)": 8.83, "r²SCAN-D4": 8.78, "B2GP-PLYP-D3(BJ)": 9.01, "CCSD(T)": 9.16}], "agreement": {"margin": 0.05, "all methods": {"on_each_member's_sign": {"agree": 3, "disagree": 0}, "on_each_pair's_order": {"agree": 3, "disagree": 0}}, "PBE0-D3(BJ) against ωB97M-V": {"on_each_member's_sign": {"agree": 3, "disagree": 0}, "on_each_pair's_order": {"agree": 3, "disagree": 0}, "mean_difference": -0.177, "mean_absolute_difference_as_percent_of_the_mean_size": 1.8, "mean_absolute_difference_in_changes_between_members_as_percent_of_their_mean_size": 7.0}, "r²SCAN-D4 against ωB97M-V": {"on_each_member's_sign": {"agree": 3, "disagree": 0}, "on_each_pair's_order": {"agree": 3, "disagree": 0}, "mean_difference": -0.237, "mean_absolute_difference_as_percent_of_the_mean_size": 2.4, "mean_absolute_difference_in_changes_between_members_as_percent_of_their_mean_size": 7.0}, "B2GP-PLYP-D3(BJ) against ωB97M-V": {"on_each_member's_sign": {"agree": 3, "disagree": 0}, "on_each_pair's_order": {"agree": 3, "disagree": 0}, "mean_difference": -0.02, "mean_absolute_difference_as_percent_of_the_mean_size": 0.3, "mean_absolute_difference_in_changes_between_members_as_percent_of_their_mean_size": 3.7}, "CCSD(T) against ωB97M-V": {"on_each_member's_sign": {"agree": 3, "disagree": 0}, "on_each_pair's_order": {"agree": 3, "disagree": 0}, "mean_difference": 0.1, "mean_absolute_difference_as_percent_of_the_mean_size": 1.0, "mean_absolute_difference_in_changes_between_members_as_percent_of_their_mean_size": 3.2}}}, {"quantity": "the adiabatic electron affinity, in eV", "methods_and_checks": ["Single points in PySCF, in a triple-zeta basis with diffuse functions (quadruple zeta for CCSD(T)), on ωB97X-D3(BJ) structures, with a shared spin–orbit shift and, unless the value is vertical, zero-point energy. A member may never have been made. Each ion has the lowest form that any start reached. Other isomers weren't searched for, and may lie lower. The check that follows covers only the members that are marked as within it. On 36 measured adiabatic electron affinities of transition metals' compounds (mostly oxides and carbonyls, with only two halides), ωB97M-V is off by a mean of 0.20 eV (9.8%), which passes the limit of 12% that was set beforehand, as do its trends."], "members": [{"member": "ScCl3", "ωB97M-V": 1.92, "PBE0-D3(BJ)": 1.86, "r²SCAN-D4": 1.83, "B2GP-PLYP-D3(BJ)": 1.79, "CCSD(T)": 1.75}, {"member": "ScCl2(SH)", "ωB97M-V": 1.78, "PBE0-D3(BJ)": 1.71, "r²SCAN-D4": 1.68, "B2GP-PLYP-D3(BJ)": 1.63, "CCSD(T)": 1.62}, {"member": "Sc(SH)3", "ωB97M-V": 1.59, "PBE0-D3(BJ)": 1.52, "r²SCAN-D4": 1.5, "B2GP-PLYP-D3(BJ)": 1.43, "CCSD(T)": 1.47}], "agreement": {"margin": 0.05, "all methods": {"on_each_member's_sign": {"agree": 3, "disagree": 0}, "on_each_pair's_order": {"agree": 3, "disagree": 0}}, "PBE0-D3(BJ) against ωB97M-V": {"on_each_member's_sign": {"agree": 3, "disagree": 0}, "on_each_pair's_order": {"agree": 3, "disagree": 0}, "mean_difference": -0.0667, "mean_absolute_difference_as_percent_of_the_mean_size": 3.8, "mean_absolute_difference_in_changes_between_members_as_percent_of_their_mean_size": 3.0}, "r²SCAN-D4 against ωB97M-V": {"on_each_member's_sign": {"agree": 3, "disagree": 0}, "on_each_pair's_order": {"agree": 3, "disagree": 0}, "mean_difference": -0.0933, "mean_absolute_difference_as_percent_of_the_mean_size": 5.3, "mean_absolute_difference_in_changes_between_members_as_percent_of_their_mean_size": 3.0}, "B2GP-PLYP-D3(BJ) against ωB97M-V": {"on_each_member's_sign": {"agree": 3, "disagree": 0}, "on_each_pair's_order": {"agree": 3, "disagree": 0}, "mean_difference": -0.147, "mean_absolute_difference_as_percent_of_the_mean_size": 8.3, "mean_absolute_difference_in_changes_between_members_as_percent_of_their_mean_size": 9.1}, "CCSD(T) against ωB97M-V": {"on_each_member's_sign": {"agree": 3, "disagree": 0}, "on_each_pair's_order": {"agree": 3, "disagree": 0}, "mean_difference": -0.15, "mean_absolute_difference_as_percent_of_the_mean_size": 8.5, "mean_absolute_difference_in_changes_between_members_as_percent_of_their_mean_size": 15.2}}}, {"quantity": "the peak of the total cross section for ionisation by electrons, in Å²", "methods_and_checks": ["The binary-encounter-Bethe (BEB) model, on PySCF's Hartree–Fock orbitals with its threshold moved to DFT's ionisation energy, or on G₀W₀'s levels from ωB97X-D3(BJ). Both have core potentials beyond Ne. On 1 measured peak cross section of a transition metal's compound, BEB on Hartree–Fock's levels is off by 0.30 Å² (2.0%), but that is too few to judge."], "members": [{"member": "ScCl3", "BEB on Hartree–Fock's levels": 12.2, "BEB on G₀W₀'s levels": 13.6}, {"member": "ScCl2(SH)", "BEB on Hartree–Fock's levels": 13.1, "BEB on G₀W₀'s levels": 14.6}, {"member": "Sc(SH)3", "BEB on Hartree–Fock's levels": 15.5, "BEB on G₀W₀'s levels": 16.7}], "agreement": {"BEB on G₀W₀'s levels against BEB on Hartree–Fock's levels": {"on_each_member's_sign": {"agree": 3, "disagree": 0}, "on_each_pair's_order": {"agree": 3, "disagree": 0}, "mean_difference": 1.37, "mean_absolute_difference_as_percent_of_the_mean_size": 10.0, "mean_absolute_difference_in_changes_between_members_as_percent_of_their_mean_size": 9.1}}}, {"quantity": "the mean static electronic polarisability, in Å³", "methods_and_checks": ["ωB97M-V without its VV10 term, in PySCF, with all electrons in x2c-TZVPPall and diffuse functions. The polarisability is the electronic part alone, from the dipole in small static fields. The check that follows covers only the members that are marked as within it. On 16 measured polarisabilities (of hydrides, halides, three metallocenes and OsO4), ωB97M-V is off by a mean of 0.31 Å³ (3.6%), which passes the limit of 6% that was set beforehand, as do its trends."], "members": [{"member": "ScCl3", "ωB97M-V": 11.2}, {"member": "ScCl2(SH)", "ωB97M-V": 12.6}, {"member": "Sc(SH)3", "ωB97M-V": 15.5}]}]}